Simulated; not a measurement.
{"formula": "Y4RuSb", "space_group": "C2/c", "property": "Bader charges", "method": {"name": "r²SCAN, with Bader's analysis of the density", "program": "our DFT code", "known_error": "In our tests on over 100 crystals, our DFT code's and VASP's mean charges of an element differed by 0.01 e in the median, and by about 0.3 e at most, in perchlorates, where our DFT code's match a calculation with all the electrons."}, "notes": ["A Bader charge is not an oxidation state: in a salt it's usually smaller, and in an alloy it also counts how the atoms share the space.", "Our own script averages the atoms' charges, and gives any maximum of the density on a bond between two like atoms of a non-metal or metalloid to those atoms.", "Electrons between the atoms, as in an electride, count as an atom's unless the density has a maximum there.", "The values leave out spin–orbit coupling."], "structure": {"cell": {"a": 9.048, "b": 13.427, "c": 6.256, "beta": 118.12}, "sites": [["Y", "8f", 0.1127, 0.1727, 0.0781], ["Y", "8f", 0.2225, 0.433, 0.3215], ["Ru", "4e", 0, 0.0006, 0.25], ["Sb", "4e", 0, 0.6273, 0.25]], "relaxed_in": "r²SCAN", "starting_structure": "a calculated one from the Alexandria database"}, "values": {"mean_charges_e": {"Y": 1.23, "Ru": -2.72, "Sb": -2.18}, "mean_basin_volumes_Å3": {"Y": 22.1, "Ru": 33.9, "Sb": 45.4}}, "ground_state": {"method": "r²SCAN", "program": "our DFT code", "energy_above_hull_meV_per_atom": 62, "magnetic_order": "none"}, "run_times": {"this_property": ["Our DFT code, r²SCAN single point with Bader charges (12 atoms, 288 k-points): 30 s on 16 vCPUs (Intel Xeon)."]}}